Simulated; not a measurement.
{"material": "amorphous Si₈₆Mg₁₄ oxynitride with 20% N", "nominal_atomic_percent": {"Mg": 5.2, "N": 12.57, "O": 50.27, "Si": 31.96}, "how_its_cells_were_made": "The learned potential PET-MAD-S 1.6 cooled 6 melts of about 98 atoms (starting temperature 3500 to 4400 K) at 77 to 97 K/ps, with its pressure corrected to DFT's, to 45% of their starting temperature, and then to 300 K in a few ps. VASP, in r²SCAN+rVV10 without spin, then relaxed each glass's atoms and volume at 0 K. Springs kept the hot anions from pairing. So fast a quench leaves more disorder than a real glass has, and the composition may really crystallise or unmix.", "cell": "Number 2 of 6. One cell's values scatter about the glass's.", "atoms_in_the_cell": {"Mg": 5, "N": 12, "O": 49, "Si": 31}, "structure": {"method": "A learned potential's quench, last relaxed in r²SCAN+rVV10 by our DFT code.", "cubic_cell_side_angstrom": 10.873, "positions_angstrom": {"Mg": [[6.47, 10.16, 0.85], [9.51, 2.07, 9.62], [7.42, 5.35, 5.14], [4.19, 6.38, 0.95], [6.6, 8.03, 2.67]], "N": [[4.15, 4.57, 0.01], [3.89, 3.35, 5.61], [2.26, 8.05, 8.1], [9.67, 4.03, 9.27], [7.61, 0.03, 10.17], [2.8, 6.65, 10.09], [3.65, 10.09, 6.95], [5.55, 4.01, 7.79], [4.63, 10.73, 1.46], [6.46, 3.82, 4.24], [5.52, 1.19, 3.95], [7.5, 8.33, 8.78]], "O": [[1.02, 8.99, 10.26], [7.78, 1.8, 2.79], [3.49, 2.1, 0.55], [8.13, 10.65, 7.5], [7.86, 6.99, 3.87], [6.78, 6.39, 6.88], [6.28, 2.07, 6.26], [3.65, 1.87, 7.85], [10.62, 3.36, 4.4], [4.26, 7.75, 5.38], [9.79, 9.45, 9.06], [8.41, 8.43, 6.25], [6.56, 8.08, 0.58], [0.95, 9.82, 3.13], [5.66, 0.37, 8.38], [10.81, 0.79, 10.01], [1.29, 4.45, 10.42], [9.14, 6.27, 7.71], [4.3, 9.78, 4.11], [10.75, 3.74, 1.84], [10.14, 6.12, 2.76], [2.14, 3.49, 3.35], [8.17, 4.35, 2.18], [4.88, 8.29, 9.49], [1.46, 9.18, 5.68], [1.12, 10.44, 8.0], [10.66, 4.18, 6.92], [3.73, 5.51, 4.02], [2.19, 7.59, 3.7], [5.78, 3.28, 1.7], [4.37, 6.41, 7.76], [6.35, 6.12, 9.48], [4.7, 7.34, 2.64], [7.6, 2.19, 8.57], [9.76, 5.62, 0.4], [1.56, 5.04, 5.33], [1.95, 0.08, 0.99], [3.47, 0.01, 9.71], [8.09, 4.05, 6.89], [6.12, 9.54, 6.04], [2.92, 4.28, 8.34], [10.43, 8.08, 4.34], [0.21, 6.52, 9.33], [9.64, 5.67, 5.16], [0.45, 1.44, 2.75], [5.76, 2.19, 10.3], [2.87, 0.82, 3.33], [8.03, 0.05, 4.9], [7.02, 10.02, 2.72]], "Si": [[1.39, 7.59, 9.53], [3.73, 7.13, 3.95], [6.9, 3.05, 7.37], [2.79, 4.85, 9.92], [3.68, 7.43, 8.78], [4.36, 0.22, 3.11], [2.84, 4.29, 4.6], [4.57, 9.35, 5.65], [5.77, 5.67, 8.02], [3.92, 3.4, 7.39], [9.64, 4.91, 1.81], [1.07, 8.65, 4.21], [7.13, 0.52, 3.6], [0.61, 2.99, 3.07], [8.26, 9.88, 8.96], [10.7, 5.1, 10.06], [4.79, 3.08, 0.43], [5.45, 2.64, 4.93], [6.61, 1.15, 9.43], [9.47, 6.85, 4.0], [4.06, 0.35, 8.22], [1.56, 0.3, 2.53], [6.39, 7.72, 9.89], [9.37, 4.65, 7.78], [3.43, 0.47, 0.43], [0.01, 4.59, 5.41], [0.3, 10.25, 9.43], [7.04, 3.3, 2.74], [7.68, 9.93, 6.13], [2.06, 9.45, 7.15], [8.02, 7.39, 7.44]]}}, "density": {"method": "The volume that VASP's r²SCAN+rVV10 gave after the learned potential's quench.", "known_error": "It was 4% from the measured density (root mean square) in 45 oxide glasses and dense films.", "g_per_cm3": 2.51}, "thermal_conductivity": {"method": "Calculated by the harmonic theory of Allen and Feldman, in r²SCAN+rVV10 without spin, by our plane-wave PAW DFT code. That relaxed the cell's atoms again at its volume, to 0.003 eV/Å, and found its force constants by perturbation theory, at 500 eV and Γ. They were interpolated to 4×4×4 wavevectors, with the long-ranged forces of the Born charges. A mode's diffusivity sums its couplings to the others by the heat flux, and we gave that sum's delta function a Gaussian's standard deviation of 1.6 meV, which is four spacings of the lower half of the modes. The modes have Bose–Einstein statistics, and the structure is frozen at every temperature. Anharmonicity, the long free paths of sound waves, any electrons' heat and a film's interfaces are left out.", "known_error": "It usually reads low, and it failed its check on films. For about 55 bulk oxide glasses at room temperature, it gave a median 0.8 of the measured value, and 0.65 to 1.1 for eight in ten. About a quarter of those were measured as diffusivities, which we multiplied by our own heat capacities. For 19 oxide and nitride films the median was 0.8 too, but that range was 0.5 to 1.6, and it predicted the changes between one laboratory's films no better than assuming none. In–Zn and In–Ga–Zn oxides read 0.45 to 0.75, and no oxide of Hf or Zr could be checked. Other temperatures are nearly unchecked, and the cold values can be much lower still, as Si₃N₄'s was at 100 K.", "at_300_k_w_per_m_k": 0.981, "along_x_y_and_z_at_300_k_w_per_m_k": [0.95, 1.03, 0.961], "by_temperature_w_per_m_k": {"100 K": 0.444, "150 K": 0.65, "200 K": 0.796, "250 K": 0.901, "300 K": 0.981, "400 K": 1.09, "500 K": 1.16, "600 K": 1.2}}, "dielectric_response": {"method": "Perturbation theory in r²SCAN+rVV10 by our DFT code, on a shifted 2×2×2 mesh, with the ions' part from the harmonic modes at Γ. One soft mode can dominate that part in a cell.", "known_error": "These weren't themselves checked against measurements. In 356 oxide cells both constants were a median 2% above those of a method in VASP, whose static constant erred by about 25% against measured oxides. That one was 1.6 to 1.8 times too high for five of nine films with much La or Zr, and only 0.4 to 0.6 of the four highest measured constants, those of Nb₂O₅, SrTa₂O₆, LaLuO₃ and a bismuth borate.", "electronic_dielectric_constant": 2.55, "static_dielectric_constant": 5.31, "mean_born_charges_e": {"Mg": 2.03, "N": -2.01, "O": -1.71, "Si": 3.15}}, "run_times": ["r²SCAN+rVV10 relaxation, perturbation theory with a field and Allen–Feldman sums in our DFT code (97 atoms): 299 s on 16 vCPUs (AMD EPYC)."]}